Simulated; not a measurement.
{"formula": "VNiIrGa", "space_group": "I-4m2", "property": "magnetic moments under pressure", "method": {"name": "r²SCAN, from cells of slightly less and more volume with the shape and atoms relaxed, at 0 K", "program": "dft", "known_error": "In our tests of r²SCAN on three strongly magnetic metals, the net moment's fall with pressure was within 12% of the measured one in two of them, but three times too small in YFe₂, and in 29 crystals whose d ln m/d ln V was 1 or more, another meta-GGA found no magnetic order in half, and typically differed by a factor of two in the rest."}, "notes": ["The values leave out spin–orbit coupling.", "The remaining notes are on the crystal's structure and ground state.", "r²SCAN can give a metal moments that are too large, or that the real one lacks, and can choose the wrong order."], "structure": {"cell": {"a": 3.834, "c": 7.029}, "sites": [["V", "2a", 0, 0, 0], ["Ni", "2c", 0, 0.5, 0.25], ["Ir", "2d", 0, 0.5, 0.75], ["Ga", "2b", 0, 0, 0.5]], "relaxed_in": "r²SCAN", "starting_structure": "a calculated one from the Alexandria database"}, "values": {"log_moment_slope_with_log_volume": 1.34, "hydrostatic_bulk_modulus_GPa": 230}, "ground_state": {"method": "r²SCAN", "program": "dft", "energy_above_hull_meV_per_atom": 28, "magnetic_order": "ferromagnetic"}, "notes_on_the_results": {"notes": ["With 2% less and more volume (steps of 0.02 in ln V), and the shape and atoms relaxed, in the same magnetic order, the pressure changes by +4.82 and −4.38 GPa, which is a bulk modulus of 230 GPa. Each 1% of volume changes a by 0.40% and c by 0.20%.", "The integral of the spin density's size, which is 0.31 μB per atom, changes by −2.52% when squeezed and by +2.83% when stretched, so d ln m/d ln V is 1.34. The net moment changes by −0.015 and +0.018 μB per formula unit."]}, "run_times": {"this_property": ["r²SCAN relaxation in a fixed cell, 7 runs (4 atoms, 4,500 k-points, spin-polarised, 1 step): 17 to 37 s each on 16 vCPUs, summing to 2.5 min."]}}